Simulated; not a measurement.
{"formula": "HgCd2SeS2", "space_group": "Cmc2_1", "property": "point defect", "of": {"defect": "In on Cd's site"}, "method": {"name": "HSE06 supercell at one k-point, with the atoms held where r²SCAN+rVV10 left them after a search in PBEsol, and corrected for its size", "program": "VASP 6.6.1, with our DFT code for the band gap and the permittivities, and pydefect 0.10.1 for the correction"}, "notes": ["Charges from +1 to −1 were calculated, in a supercell of 48 atoms whose images lie 10.0 Å apart. There, at one mean-value k-point, away from Γ, VASP relaxed eleven defect structures with PBEsol, and then, with r²SCAN+rVV10, the best at each charge that the defect held. A relaxation stops, often at its first step in the second functional, once it is predicted to gain under 4 meV more in the first or 8 meV in the second, and that gain is counted. One that runs out of steps may have up to 50 meV left. The size correction (after Kumagai and Oba) uses a static permittivity of 11.2 to 13.3 by axis.", "Only the nearest neighbours are listed, so longer bonds may be left out.", "A shallow level's depth isn't the hybrid's own, since the model takes its mass and permittivity from the study in r²SCAN.", "The remaining notes are on the crystal's structure and ground state.", "Without spin–orbit coupling, a narrow gap in r²SCAN+rVV10 of a compound of Sb, Te, Hg or Tl can be too wide as well as too narrow."], "caution": "Some of these results are doubtful; see the notes after them.", "values": {"host_band_gap_eV": 1.39, "stable_charges": [1, 0], "transition_levels": [{"charges": "+1/0", "above_valence_band_eV": 1.38, "below_conduction_band_eV": 0.01, "kind": "shallow donor"}]}, "structure": {"cell": {"a": 12.623, "b": 7.278, "c": 6.87}, "sites": [["Hg", "4a", 0, 0.1774, 0], ["Cd", "8b", 0.1722, 0.3383, 0.4831], ["Se", "4a", 0, 0.1718, 0.6115], ["S", "8b", 0.1696, 0.3363, 0.114]], "relaxed_in": "r²SCAN+rVV10", "starting_structure": "a calculated one from the Alexandria database"}, "ground_state": {"method": "r²SCAN+rVV10", "program": "our DFT code", "energy_above_hull_meV_per_atom": 29, "magnetic_order": "none"}, "notes_on_the_results": {"notes": ["VASP then ran HSE06 on two of the defect's structures and on the perfect cell, with the atoms held. Those are the states that were stable in r²SCAN or might become so, and the hybrid hasn't tested any other charge. The valence-band top is the perfect cell's highest level, moved by r²SCAN's step from its k-point to the true top, and the gap of 1.4 eV is HSE06's by our DFT code. These values leave out spin–orbit coupling, which narrows the ground state's gap by 0.03 eV.", "As the Fermi level rises through the gap, the defect's charge goes from +1 to 0. (+1/0) is shallow: no deeper state of its electron was found, and a hydrogen-like model with a calculated band mass of 0.11 free-electron masses binds it by roughly 0.011 eV. No negative state was found to be stable in the gap.", "Counting from the valence-band top, the study from r²SCAN+rVV10's energies, in the same gap, has (+1/0) shallow, about 0.011 eV from the conduction-band bottom by a hydrogen-like model.", "At a charge of +1, it has 3 S at 2.47 Å and 1 Se at 2.57 Å, where Cd had 3 S at 2.53 Å and 1 Se at 2.64 Å.", "In HSE06 some of the charge is in a band at a charge of 0, so that state is left out.", "At a charge of −1 the extra electrons spread widely from each of the search's usual starting structures that settled in PBEsol, whose conduction band lies too low. So four distorted starting structures were relaxed again at a k-point where that band lies 0.90 eV higher. The lowest structure that kept those electrons localised was relaxed in r²SCAN+rVV10 at the usual k-point, and kept them there too.", "These further numbers aren't settled. A state at a charge of 0 isn't counted, since some of the charge is in a band. If it is counted, then by HSE06's own states, at +1 and 0, (+1/0) lies 0.77 eV inside the conduction band. The energy of so spread an electron depends on the cell. At its one k-point, the perfect crystal's lowest empty level lies 1.07 eV above the conduction-band bottom, and the electron gains up to 0.10 eV by exchange with itself."], "on_the_method": {"known_error": "Twenty donors' levels were 0.13 eV from measured ones on average, but the eight deeper than 0.1 eV were 0.3 off and the worst 1.2."}}, "run_times": {"this_property": ["Our DFT code, r²SCAN single point, 2 runs (12 atoms): 14 s (36 k-points) and 27 s (120 k-points) on 4 vCPUs (AMD EPYC).", "Our DFT code, r²SCAN single point with band energies (12 atoms, 72 k-points, bands at 84 k-points): 18 s on 16 vCPUs (AMD EPYC).", "Our DFT code, r²SCAN single point with band energies (12 atoms, 72 k-points, bands at 4 k-points): 24 s on 4 vCPUs (AMD EPYC).", "Our DFT code, HSE06 single point (12 atoms, 60 k-points): 1.8 min on 16 vCPUs (AMD EPYC).", "Our DFT code, r²SCAN single point with band energies (12 atoms, 64 k-points, bands at 4 k-points): 17 s on 4 vCPUs (AMD EPYC).", "Our DFT code, r²SCAN DFPT Γ-point phonons, permittivity and Born charges with their ground state (12 atoms, 72 k-points, further k-points of its own for the field's response): 1.8 min on 16 vCPUs (AMD EPYC).", "pydefect, finite-size charge corrections, 12 runs: 2 s each on 4 vCPUs, summing to 24 s.", "Its runs, timed or not, include those on the perfect crystal, and the semilocal search for the defect's structures."]}}